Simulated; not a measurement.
{"material": "amorphous La₄₆Ti₂₈Ge₂₆ oxide", "family": "optical oxide films and glasses", "design": {"base": "La", "second": "Ge", "second_percent": 26, "third": "Ti", "third_percent": 28, "fourth": null, "fourth_percent": 0}, "nominal_atomic_percent": {"Ge": 9.39, "La": 16.61, "O": 63.9, "Ti": 10.11}, "method": "One cell of this glass, which learned potentials quenched from the melt and DFT then relaxed. One cell's values scatter about the glass's. Springs kept the hot anions from pairing. So fast a quench leaves more disorder than a real glass has, and the composition may really crystallise or unmix. VASP then calculated the cells in r²SCAN+rVV10 at one k-point, without spin. A cell counts as relaxed if no force is over 0.15 eV/Å. A learned potential proposes how the ions follow a strain or a field, and directions in which it slides are pinned. That can leave one cell's modulus a fifth too high. The moduli are Voigt's averages, an upper bound. Neighbours are counted within 1.32 times the cation's usual distance to its three nearest anions, and their means are over the cations. The mean bond length averages each kind of bond's median. The formation energy is from the elements' crystals and molecules, whose runs had their own cutoff and k-meshes, with no correction. The electrons' responses are plain r²SCAN's. The spectrum is of independent electrons on a finer mesh, with the empty bands raised by HSE06's shift. Tauc's line is fitted where α is 30,000 to 200,000 per cm, and no gap is given where it ends well below the cells' lowest transitions. The index is at 633 nm, from ε∞ in a finite field, with that spectrum's dispersion.", "check_against_measurements": {"summary": "Against measurements on dense films and bulk glasses of oxides and oxynitrides, this method's mean error, and its root-mean-square error in a change, were: density 1% low and 5% (45 cases); Young's modulus 18% low and 21% (29 cases); index 1% high and 3% (34 cases); dielectric constant κ 3% low and 37% (76 cases); Tauc gap 13% low and 23% (31 cases, and 1 with no value). Over amorphous materials of all sorts, they were 1% high and 2% for 50 bond lengths, and 1% high and 13% for 53 coordination numbers. No formation energy or thermal conductivity was compared.", "properties": {"density": {"bar": "met", "least_change_taken_as_resolved": "12%"}, "Young's modulus": {"bar": "missed, with an error in a change of 21% (23% among films), against a bar of 11% and 64% for predicting no change", "least_change_taken_as_resolved": "26%"}, "refractive index": {"bar": "missed, with an error in a change of 4.1% among films, against a bar of 3.5% and 19% for predicting no change", "least_change_taken_as_resolved": "7%"}, "dielectric constant κ": {"bar": "missed, with an error in a change of 37% (45% among films), against a bar of 15% and 90% for predicting no change", "least_change_taken_as_resolved": "57%"}, "Tauc gap": {"bar": "missed, with an error in a change of 23%, against a bar of 9% and 39% for predicting no change", "least_change_taken_as_resolved": "26%"}, "mean bond length": {"bar": "missed, with an error in a change of 2.7% among films, against a bar of 2% and 22% for predicting no change", "least_change_taken_as_resolved": "4%"}, "mean coordination number": {"bar": "missed, with an error in a change of 13% (15% among films), against a bar of 10% and 69% for predicting no change", "least_change_taken_as_resolved": "17%"}}}, "known_limit": "In the comparison with measurements, five of nine films with much La or Zr had a calculated κ of 1.6 to 1.8 times the measured one, though two of LaLuO₃ had a third too little. So a rise in κ that comes from adding either may not be real.", "atoms_in_the_cell": {"Ge": 10, "La": 16, "O": 62, "Ti": 9}, "density_g_per_cm3": 5.199, "youngs_modulus_gpa": 68.706, "mean_coordination": 5.971, "mean_bond_length_angstrom": 2.234, "formation_energy_ev_per_atom": -3.111, "bulk_modulus_gpa": 77.023, "shear_modulus_gpa": 25.422, "failures": [], "structure_from_the_learned_potential": {"cubic_cell_side_angstrom": 11.207, "positions_angstrom": {"Ge": [[6.008, 1.363, 3.646], [0.141, 0.938, 0.117], [5.492, 2.51, 8.849], [2.71, 4.388, 0.596], [5.5, 4.607, 11.095], [2.577, 11.138, 4.639], [7.972, 4.027, 4.12], [2.02, 5.862, 3.052], [4.477, 8.704, 8.261], [8.995, 8.065, 6.195]], "La": [[6.74, 11.034, 6.594], [3.38, 6.885, 5.811], [8.082, 2.387, 0.519], [7.155, 7.643, 3.65], [0.129, 2.644, 2.912], [10.959, 0.77, 5.929], [2.467, 0.181, 8.556], [3.198, 1.134, 1.328], [9.638, 9.046, 0.52], [11.047, 4.85, 6.052], [3.204, 2.945, 5.625], [0.091, 8.318, 4.052], [0.083, 3.603, 9.569], [6.653, 5.497, 7.308], [0.739, 8.045, 8.107], [6.187, 10.464, 10.637]], "O": [[1.581, 9.259, 10.099], [1.839, 3.176, 1.427], [2.828, 4.919, 4.276], [2.924, 9.064, 7.491], [10.242, 11.008, 10.59], [6.933, 5.328, 4.623], [2.694, 1.363, 3.623], [7.126, 4.419, 0.368], [4.346, 4.804, 6.85], [2.311, 7.529, 3.537], [2.317, 4.49, 10.129], [2.97, 9.339, 1.623], [7.089, 0.004, 4.125], [2.378, 0.686, 6.242], [4.313, 3.615, 0.71], [9.209, 4.278, 2.839], [2.656, 5.922, 1.4], [9.175, 9.366, 3.004], [5.225, 1.591, 5.167], [5.288, 6.289, 0.314], [1.015, 10.396, 4.491], [8.735, 3.557, 5.662], [5.204, 4.305, 9.345], [0.978, 6.922, 5.945], [3.716, 10.894, 10.697], [0.706, 2.889, 5.076], [5.21, 10.336, 8.262], [4.903, 7.439, 4.13], [7.484, 6.357, 9.685], [8.263, 6.662, 1.612], [5.339, 7.491, 7.372], [8.158, 0.106, 1.277], [4.474, 8.44, 10.026], [7.164, 2.686, 3.243], [7.978, 10.443, 8.982], [5.361, 1.035, 2.089], [8.727, 6.845, 7.425], [8.612, 4.403, 8.432], [3.9, 10.03, 4.399], [0.006, 11.106, 8.096], [7.512, 8.901, 5.789], [0.846, 0.42, 1.593], [10.365, 9.113, 6.379], [10.984, 5.709, 8.435], [10.422, 2.414, 0.516], [3.914, 2.147, 8.256], [8.816, 0.836, 7.018], [2.734, 6.49, 8.26], [9.361, 7.035, 4.782], [6.683, 2.599, 7.576], [9.038, 1.942, 9.386], [5.674, 9.003, 2.229], [10.023, 5.297, 11.105], [1.359, 1.538, 10.207], [6.114, 1.722, 10.274], [10.812, 7.391, 1.713], [1.835, 3.997, 7.463], [10.564, 2.846, 7.451], [10.012, 7.864, 9.695], [7.384, 8.591, 0.012], [0.344, 5.276, 3.007], [9.814, 0.963, 3.71]], "Ti": [[8.726, 2.813, 7.583], [9.393, 6.268, 9.218], [9.469, 0.214, 8.813], [9.971, 5.807, 1.657], [3.161, 4.806, 8.355], [8.588, 11.057, 3.027], [4.143, 8.74, 3.039], [7.063, 6.83, 0.138], [3.063, 9.2, 11.034]]}}, "structure_relaxed_by_dft": {"cubic_cell_side_angstrom": 11.177, "positions_angstrom": {"Ge": [[5.983, 1.345, 3.612], [0.143, 0.954, 0.118], [5.474, 2.499, 8.842], [2.696, 4.389, 0.591], [5.492, 4.597, 11.084], [2.589, 11.101, 4.625], [7.944, 4.015, 4.099], [2.025, 5.852, 3.049], [4.481, 8.674, 8.245], [8.947, 8.06, 6.186]], "La": [[6.686, 11.046, 6.583], [3.386, 6.87, 5.797], [8.058, 2.38, 0.519], [7.139, 7.625, 3.63], [0.116, 2.654, 2.903], [10.944, 0.754, 5.921], [2.477, 0.16, 8.545], [3.176, 1.148, 1.308], [9.619, 9.024, 0.519], [10.999, 4.854, 6.02], [3.18, 2.94, 5.612], [0.087, 8.282, 4.047], [0.085, 3.601, 9.517], [6.64, 5.461, 7.28], [0.728, 8.029, 8.086], [6.161, 10.432, 10.684]], "O": [[1.585, 9.236, 10.063], [1.809, 3.186, 1.42], [2.846, 4.897, 4.255], [2.927, 9.028, 7.457], [10.222, 10.984, 10.57], [6.914, 5.332, 4.597], [2.694, 1.355, 3.602], [7.114, 4.421, 0.417], [4.338, 4.784, 6.831], [2.32, 7.523, 3.532], [2.306, 4.485, 10.094], [2.921, 9.316, 1.639], [7.051, 11.151, 4.099], [2.39, 0.673, 6.231], [4.296, 3.602, 0.717], [9.192, 4.269, 2.83], [2.636, 5.928, 1.385], [9.171, 9.33, 2.998], [5.203, 1.598, 5.137], [5.265, 6.286, 0.325], [1.027, 10.345, 4.484], [8.691, 3.552, 5.654], [5.202, 4.293, 9.327], [0.981, 6.912, 5.918], [3.7, 10.848, 10.693], [0.699, 2.871, 5.059], [5.189, 10.32, 8.251], [4.9, 7.427, 4.094], [7.454, 6.311, 9.669], [8.269, 6.666, 1.611], [5.342, 7.458, 7.35], [8.14, 0.099, 1.277], [4.466, 8.405, 10.012], [7.148, 2.665, 3.214], [7.946, 10.415, 8.996], [5.343, 1.006, 2.045], [8.669, 6.853, 7.425], [8.6, 4.389, 8.405], [3.931, 10.007, 4.391], [0.02, 11.054, 8.085], [7.48, 8.917, 5.755], [0.83, 0.429, 1.605], [10.329, 9.099, 6.369], [10.942, 5.716, 8.377], [10.387, 2.429, 0.506], [3.896, 2.131, 8.25], [8.797, 0.814, 6.989], [2.73, 6.487, 8.238], [9.33, 7.003, 4.788], [6.672, 2.548, 7.565], [9.029, 1.928, 9.351], [5.649, 8.978, 2.156], [10.011, 5.295, 11.06], [1.376, 1.544, 10.181], [6.102, 1.721, 10.277], [10.82, 7.379, 1.691], [1.82, 4.001, 7.44], [10.543, 2.83, 7.416], [9.975, 7.848, 9.67], [7.38, 8.563, 0.001], [0.338, 5.286, 3.036], [9.778, 0.965, 3.712]], "Ti": [[8.708, 2.787, 7.558], [9.359, 6.248, 9.191], [9.439, 0.189, 8.789], [9.964, 5.801, 1.646], [3.153, 4.802, 8.331], [8.567, 11.016, 3.029], [4.133, 8.726, 3.016], [7.045, 6.806, 0.144], [3.05, 9.15, 11.024]]}}, "run_times": ["melt and quench on the learned potential PET-MAD-S 1.6 (with VASP's single points, to correct its pressure), 6 runs (97 atoms): 8,256 to 12,865 s each on 4 vCPUs (AMD EPYC).", "r²SCAN+rVV10 relaxation in VASP, 6 runs (97 atoms): 1,019 to 5,499 s each on 16 vCPUs (AMD EPYC, Intel Xeon).", "r²SCAN response to a field in VASP, 4 runs (97 atoms): 1,835 to 3,409 s each on 16 vCPUs (AMD EPYC, Intel Xeon).", "r²SCAN+rVV10 force constants in VASP, 4 runs (97 atoms): 1,465 to 4,775 s each on 16 vCPUs (AMD EPYC).", "r²SCAN+rVV10 elastic constants in VASP, 6 runs (97 atoms): 2,685 to 7,006 s each on 16 vCPUs (AMD EPYC, Intel Xeon).", "HSE06 levels in VASP, 4 runs (97 atoms): 316 to 751 s each on 16 vCPUs (AMD EPYC, Intel Xeon).", "r²SCAN optical spectrum in VASP, 4 runs (97 atoms): 945 to 2,281 s each on 16 vCPUs (AMD EPYC)."]}